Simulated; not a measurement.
{"formula": "Y12Cu6In", "space_group": "Im-3", "property": "Bader charges", "method": {"name": "r²SCAN, with Bader's analysis of the density", "program": "our DFT code", "known_error": "In our tests on over 100 crystals, our DFT code's and VASP's mean charges of an element differed by 0.01 e in the median, and by about 0.3 e at most, in perchlorates, where our DFT code's match a calculation with all the electrons."}, "notes": ["A Bader charge is not an oxidation state: in a salt it's usually smaller, and in an alloy it also counts how the atoms share the space.", "Our own script averages the atoms' charges, and gives any maximum of the density on a bond between two like atoms of a non-metal or metalloid to those atoms.", "Electrons between the atoms, as in an electride, count as an atom's unless the density has a maximum there."], "caution": "Some of these results are doubtful; see the notes after them.", "values": {"mean_charges_e": {"Y": null, "Cu": -1.87, "In": -2.65}, "mean_basin_volumes_Å3": {"Y": 20.9, "Cu": 28.1, "In": 49.5}, "electrons_outside_the_atoms_per_formula_unit": null}, "structure": {"cell": {"a": 9.885}, "sites": [["Y", "24g", 0, 0.188, 0.2993], ["Cu", "12e", 0.1225, 0, 0.5], ["In", "2a", 0, 0, 0]], "relaxed_in": "r²SCAN", "starting_structure": "a calculated one from the Alexandria database"}, "ground_state": {"method": "r²SCAN", "program": "our DFT code", "energy_above_hull_meV_per_atom": 0, "magnetic_order": "none"}, "notes_on_the_results": {"notes": ["The density has maxima away from the nuclei, whose 1.28 electrons per formula unit belong to no atom.", "Some are so faint that a small change of the density could remove them. Y has +1.26 e with them and about +1.16 without, so its charge is not settled.", "The basins leave out 3% of the cell, where the density is under 0.001 electrons per bohr³ or belongs to no atom."]}, "run_times": {"this_property": ["Our DFT code, r²SCAN single point with Bader charges (19 atoms, 6×6×6 k-mesh): 18 s on 16 vCPUs (AMD EPYC)."]}}